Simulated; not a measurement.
{"formula": "Au2O(SeO3)2", "space_group": "Pba2", "property": "point defect", "of": {"defect": "interstitial Au"}, "method": {"name": "r²SCAN+rVV10 supercell at one k-point, searched from several starting structures in PBEsol, corrected for its size, and set against HSE06's band edges", "program": "VASP 6.6.1, with our DFT code for the band edges and the permittivity, our DFT code for the search for higher spins, and pydefect 0.10.1 for the correction", "known_error": "This sort of defect wasn't checked systematically, but donors' levels deeper than 0.1 eV were 0.4 eV from measured ones on average, and anion vacancies' 0.6 eV; formation energies were 0.5 eV off for Schottky and Frenkel pairs, nearly all in halides, and a like calculation of neutral oxygen vacancies was 0.8 eV off."}, "notes": ["Charges from +3 to −1 were calculated, in a supercell of 88 atoms whose images lie 10.5 Å apart. There, at one mean-value k-point, away from Γ, VASP relaxed 14 defect structures with PBEsol, and then, with r²SCAN+rVV10, the best at each charge that the defect held. A relaxation stops, often at its first step in the second functional, once it is predicted to gain under 4 meV more in the first or 8 meV in the second, and that gain is counted. One that runs out of steps may have up to 50 meV left. The size correction (after Kumagai and Oba) uses a static permittivity of 4.3 to 9.6 by axis.", "Where Au has a partly filled d or f shell, its levels are less sure, since r²SCAN misplaces such a shell.", "The remaining notes are on the crystal's structure and ground state.", "In our tests on compounds of Rh, Ir, Pd, Pt or Au with oxygen or a halogen, the gap in r²SCAN+rVV10 was typically 30 to 50% narrower than HSE06's, which may itself be too wide."], "caution": "Some of these results are doubtful; see the notes after them.", "values": {"host_band_gap_eV": 3.0, "stable_charges": null, "transition_levels": [{"charges": "+2/+1", "above_valence_band_eV": null, "below_conduction_band_eV": null}, {"charges": "+1/0", "above_valence_band_eV": null, "below_conduction_band_eV": null}, {"charges": "0/-1", "above_valence_band_eV": null, "below_conduction_band_eV": null}], "formation_energy_with_fermi_level_at_valence_band_top_eV": {"+2": null, "+1": 0.07, "0": null, "-1": 5.01}, "formation_energy_with_fermi_level_in_mid_gap_eV": 1.57, "growth_for_these_energies": {"chemical_potentials_from_elements_at_0_K_eV": {"Au": 0.0}, "in_equilibrium_with": ["elemental Au", "solid Au₂O₃ from the Materials Project"]}, "unpaired_electrons": {"+2": 1, "+1": 0, "0": null, "-1": null}}, "structure": {"cell": {"a": 6.911, "b": 11.419, "c": 3.977}, "sites": [["Au", "4c", 0.1927, 0.0645, 0], ["Se", "4c", 0.1059, 0.3271, 0.2644], ["O", "2a", 0, 0, 0.6879], ["O", "4c", 0.0324, 0.2107, 0.0148], ["O", "4c", 0.1223, 0.6247, 0.3614], ["O", "4c", 0.1587, 0.4173, 0.9298]], "relaxed_in": "r²SCAN+rVV10", "starting_structure": "a calculated one from the Materials Project"}, "ground_state": {"method": "r²SCAN+rVV10", "program": "our DFT code", "energy_above_hull_meV_per_atom": 5, "magnetic_order": "none"}, "notes_on_the_results": {"notes": ["Aligned by the mean electrostatic potential, HSE06's valence-band top lies 0.88 eV below r²SCAN+rVV10's, and its conduction-band bottom 0.48 eV above r²SCAN+rVV10's, whose gap is 1.64 eV with the supercell's settings. These values leave out spin–orbit coupling, which widens the ground state's gap by 0.03 eV. Unless it is said below, a deep level stays put while those edges move, so its depth changes by that edge's shift.", "At a charge of +2, with one unpaired electron and 39% of the atoms' spin on one Au, it has 4 O at 2.21 to 2.48 Å and 1 Se at 2.51 Å. At a charge of +1, it has 3 O at 2.12 to 2.55 Å. At a charge of 0, with one unpaired electron and 47% of the atoms' spin on one Au, it has 2 O at 2.01 to 2.09 Å. At a charge of −1, it has 2 O at 2.01 to 2.10 Å.", "By these energies the crystal can't form from O₂ at 1000 K and 1 bar (−1.10 eV for O), so, of the growths that its competing phases allow, the one that needs the least of that gas is taken, whether or not it is the best. These energies put the crystal 5 meV per atom above its competing phases of other formulas, which is within the functional's error, so it is taken as level with them, which narrows the chemical potentials' range or fixes them.", "Where a closed shell's last filled and first empty orbitals lay close in energy and were at least partly localised, our DFT code relaxed it in r²SCAN+rVV10 both without spin and as a triplet. For the charge of +3, where they lay 0.06 eV apart, the triplet puts a hole into the valence band, and so isn't counted as a state of the defect; its total energy is 0.07 eV higher than the closed shell's. With the true, wider gap the defect might hold such a triplet, so the spin at +3 is unsure in r²SCAN+rVV10. For the charge of −1, where they lay 0.34 eV apart, the triplet lies 0.05 eV higher than the closed shell. So the spin at −1 is unsure in r²SCAN+rVV10. No state with opposed spins and no net moment was sought.", "This method gives each carrier all of its band edge's move from r²SCAN to HSE06, or none of it, though a carrier may really take a part. Carriers that several atoms near the defect share are given none, which may leave the calculated state too low at a charge of +3 and +2. So the energy at a charge of +3 or +2 turns on that, and isn't settled. That leaves the list of stable charges and the level (+2/+1) unsettled.", "These numbers aren't settled, and are only for information. With the Fermi level at the valence-band top, the formation energy came out at −0.21 eV at a charge of +3 and −0.36 eV at +2. Counted from the valence-band top, the runs put the level (+2/+1) at 0.43 eV.", "Each charge's spin was chosen at a k-point that splits degenerate levels, and in PBEsol unless another came close there or a triplet was run as above, so a higher one may be the true one. Only its likeliest places were calculated, so a lower one may have been missed. Only the nearest neighbours are listed, so longer bonds may be left out. HSE06 often makes so wide a gap too narrow, by a few tenths of an eV or, in the widest, by over 2 eV, so levels may lie further from one edge or both than is given, and one just inside the true gap may be missed. The edges' error also passes into the formation energies of charged states, and of those with a shallow or localised carrier.", "At some charges this defect may be lower with a carrier that traps itself beside it, since such a trap wasn't sought at every charge. So the values that this is likeliest to change aren't given, and the others are for the structures that were found."]}, "run_times": {"this_property": ["Our DFT code, r²SCAN single point, 2 runs (22 atoms): 20 s (30 k-points) and 49 s (120 k-points) on 4 vCPUs (AMD EPYC).", "Our DFT code, r²SCAN single point with band energies (22 atoms, 30 k-points, bands at 72 k-points): 19 s on 16 vCPUs (AMD EPYC).", "Our DFT code, r²SCAN single point with band energies, 3 runs (22 atoms): from 22 s (30 k-points, bands at 8 k-points) to 32 s (30 k-points, bands at 26 k-points) on 4 vCPUs (AMD EPYC), summing to 81 s.", "Our DFT code, HSE06 single point with band energies (22 atoms, 30 k-points, bands at 2 k-points): 1.9 min on 16 vCPUs (AMD EPYC).", "Our DFT code, r²SCAN DFPT Γ-point phonons, permittivity and Born charges with their ground state (22 atoms, 48 k-points, further k-points of its own for the field's response): 12 min on 4 vCPUs (Intel Xeon Platinum 8124M).", "pydefect, finite-size charge corrections, 20 runs: 2 to 4 s each on 4 vCPUs, summing to 51 s.", "Our DFT code, r²SCAN+rVV10 relaxation of a supercell's atoms, to compare its spins, 4 runs (89 atoms, 1 k-point): from 3.0 min (5 steps) to 31 min (spin-polarised, 10 steps) on 4 vCPUs, summing to 49 min.", "Its runs, timed or not, include those on the perfect crystal, and any on an element, but not those behind its hull of competing phases."]}}